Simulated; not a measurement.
{"subject": "Diffusion of one Ru adatom on Pt(111) with a quarter monolayer of O", "series": ["Adatoms on Pt(111) with a quarter monolayer of O, in which the adatom changes", "Ru adatoms on Pt(111), with a quarter monolayer of an adsorbate, in which the adsorbate changes"], "substrate": "The cell has Pt₆₄O₄ and one adatom, in 11.10 × 11.10 Å at 60°, and is 23.5 Å high. It was cut from the fcc crystal (a = 3.926 Å in r²SCAN+rVV10), with close-packed rows along x, and its lowest 32 atoms are held. The added element's arrangement is a chosen model, p(2×2) and begun in the fcc hollows, and wasn't compared with others, such as mixed, clustered or misfitted ones. The clean slab was relaxed in each semilocal method, also from one random shake, which found nothing lower by over 0.02 eV. No other reconstruction was tried, whatever the real face does.", "method": {"r²SCAN+rVV10": "Plane-wave PAW in the DFT code, with a cutoff of 570 eV (the middle of a smooth one), 3 × 3 k-points centred on Γ, Gaussian smearing of 0.15 eV extrapolated to zero, and a dipole correction. Spin is collinear, with a free moment. Each site and saddle is converged to 0.03 eV/Å on DFT's own forces, and each saddle's DFT curvature along its path is negative or nearly zero, unless a doubt says otherwise. Forces had an SCF tolerance of 1e-6 eV an atom, which is looser than the default. Each energy had the default, and the program's search for lower electronic states.", "PBEsol": "Converged in the same way at its own lattice constant (-0.2%), with a cutoff of 510 eV. Its points began at r²SCAN+rVV10's, and it had no search of its own for other sites or paths.", "RPBE": "Converged in the same way at its own lattice constant (+1.7%), with a cutoff of 510 eV. r²SCAN+rVV10's points didn't give its barriers, so it had a search of its own, from those paths.", "search": "The learned potential PET-MAD-S v1.6.0, corrected to this case's 17 r²SCAN+rVV10 points, proposed the structures. From 11 unlike places it found 3 sites and traced 3 paths between sites. Exchange with the surface's atoms isn't covered. Every energy here is DFT's, but which sites a saddle joins, and the stability of each point in other directions, rest on that corrected potential.", "left_out": "The energies have no zero-point or thermal part, and no spin–orbit coupling. The cell is neutral, and the surface has no defects but those named."}, "known_errors": ["No measurement on a strained, capped, alloyed or partly covered metal was compared. Against 87 measured barriers on flat faces, mostly of metals, r²SCAN+rVV10's median error is 26% (0.08 eV), more often too high than too low, which misses our mark of 20%. Between cases that share an adatom or a substrate and differ by over 0.1 eV, it has the right order in 169 of 186 pairs, with a mean error of 47% of the mean difference. The measurements have errors too, and those of different laboratories sometimes differ severalfold. On the 67 that all three have, the median errors are 25% in r²SCAN+rVV10, 26% in PBEsol and 19% in RPBE.", "Against 26 measured adsorption energies of metal atoms, nearly all on metals, r²SCAN+rVV10's median error is 26% (0.53 eV; always guessing the measured median gives 15%), and it binds too strongly in 21. That misses our mark of 10%.", "A harder search from other starts, begun on another potential, was made for 24 random cases of this sort. It changed none of 31 barriers by over 0.03 eV, and 2 more had a value in only one of the searches. Rearranged structures are only met by chance, and it met one over 0.1 eV below the usual search's lowest in 1 of those cases. In one its lowest site was 1.6 eV (20%) higher.", "In 15 random cases on flat metals, two more layers with a finer k-mesh and more vacuum changed barriers by a mean of 0.01 eV (2% of their mean size) and at most 0.03 eV, and adsorption energies by a mean of 0.04 eV (1% or less of their mean size) and at most 0.14 eV. In 1 case the larger cell gave no barrier. In one more the two cells' lowest sites were unlike structures, 2.8 eV apart.", "In 11 random cases on flat metals, a wider cell changed barriers by a mean of 0.01 eV (3% of their mean size) and at most 0.07 eV, and adsorption energies by a mean of 0.04 eV (1% of their mean size) and at most 0.11 eV. In one more the two cells' lowest sites were unlike structures, 1.1 eV apart."], "meanings": "An adsorption energy is from the clean slab and the free atom, and is negative where the atom binds. A barrier for hopping is the highest saddle on the lowest route that was found from the adatom's lowest site to a copy of it, less that site's energy. A structure counts as rearranged, and not as a site, if an atom of the slab has left its place, or if the adatom lies over 2 Å below where it would touch the slab from above (by covalent radii). The capping O isn't counted in that height, so a site may lie between the caps or under them. At a site the O may have moved to the next hollow, but not off the slab.", "doubts": ["Some of these results are doubtful; see the notes after them."], "energies_eV": {"adsorption energy": {"r²SCAN+rVV10": -4.94, "PBEsol": -5.734}, "adsorption energy in the rearranged structure": {"r²SCAN+rVV10": -6.513}}, "not_found": ["r²SCAN+rVV10 has no barrier for hopping in the easiest direction, as the paths that were tried lead down into a rearranged structure.", "RPBE has no barrier for hopping in the easiest direction, as the paths that were tried lead down into a rearranged structure.", "The adsorption energy isn't given in RPBE. Near r²SCAN+rVV10's site it converged to -5.54 eV, in a structure that its search didn't count as a site, and the lowest one that it did count has -4.43 eV."], "agreement_between_methods": ["The adsorption energy spans 0.794 eV among these 2 methods, or 15% of their mean size.", "They agree on the sign of each energy that more than one of them gives."], "sites_and_saddles_in_r²SCAN+rVV10": {"lowest site": {"nearest_neighbours_A": "1 O at 1.76, 2 Pt at 2.44, 1 Pt at 2.80", "height_over_the_clean_slab's_outermost_atom_A": 0.74, "most_displaced_atom_of_the_slab": "O, by 1.63 Å, with its neighbours 1 Ru at 1.76 Å", "adatom's_Bader_charge_e": 0.86, "adatom's_Hirshfeld_moment_muB": 1.77, "cell's_moment_muB": 2.0, "change_in_the_work_function_eV": -0.5, "atoms_around_the_adatom_A": "Ru 0.00 0.00 0.00; O -1.50 -0.87 0.26; Pt -0.44 1.46 -1.91; Pt 1.05 -1.11 -1.91; Pt -1.86 -1.07 -1.79; Pt 2.31 1.34 -1.95; Pt -0.41 -3.44 -2.01; Pt -3.19 1.36 -2.01"}, "other site 1": {"energy_over_the_lowest_site_eV": 0.001, "nearest_neighbours_A": "1 O at 1.77, 1 Pt at 2.46, 1 Pt at 2.47", "height_over_the_clean_slab's_outermost_atom_A": 0.71, "most_displaced_atom_of_the_slab": "O, by 1.70 Å, with its neighbours 1 Ru at 1.77 Å", "adatom's_Bader_charge_e": 0.88, "adatom's_Hirshfeld_moment_muB": 2.01, "cell's_moment_muB": 0.46, "change_in_the_work_function_eV": -0.47, "atoms_around_the_adatom_A": "Ru 0.00 0.00 0.00; O 0.02 -1.76 0.24; Pt 1.56 0.00 -1.90; Pt -1.49 0.08 -1.96; Pt 0.08 -2.36 -1.75; Pt 0.10 2.36 -1.76; O -1.38 3.28 -0.70; Pt -2.72 -2.37 -1.88; Pt 2.76 2.44 -1.85; Pt 2.81 -2.35 -1.91; Pt -2.83 2.47 -1.84"}, "rearranged structure": {"energy_over_the_lowest_site_eV": -1.573, "nearest_neighbours_A": "1 O at 1.66, 1 O at 1.75, 1 Pt at 2.50, 1 Pt at 2.51", "height_over_the_clean_slab's_outermost_atom_A": 0.83, "most_displaced_atom_of_the_slab": "O, by 2.52 Å, with its neighbours 1 Ru at 1.66 Å", "adatom's_Bader_charge_e": 1.35, "adatom's_Hirshfeld_moment_muB": 0.0, "change_in_the_work_function_eV": 0.09, "atoms_around_the_adatom_A": "Ru 0.00 0.00 0.00; O -0.03 -1.24 1.10; O -0.02 1.75 0.11; Pt -1.42 -0.41 -2.02; Pt 1.48 -0.46 -1.98; Pt -0.02 2.16 -1.94; Pt 0.06 -2.78 -2.02; Pt 2.73 1.98 -2.03; Pt -2.75 2.07 -2.05"}}, "in_the_other_searches": {"RPBE": {"lowest site": {"nearest_neighbours_A": "1 O at 1.77, 2 Pt at 2.48", "size_of_the_adatom's_moment_muB": 1.51}}}, "clean_surface": {"work_function_eV": {"r²SCAN+rVV10": 5.88, "PBEsol": 5.82, "RPBE": 5.64}, "top_layer's_d_band_centre_from_the_Fermi_level_eV": {"r²SCAN+rVV10": {"Pt": -2.73}}}, "free_atom": {"moment_muB": {"r²SCAN+rVV10": 4.0, "PBEsol": 4.0, "RPBE": 4.0}}, "notes_on_the_results": {"doubts": ["The search met a structure in which the atom has gone beneath the surface, or displaced or reacted with its atoms, and which is 1.57 eV lower in r²SCAN+rVV10 and 1.96 eV lower in RPBE. So any barriers are those of a metastable adatom, and the barrier to that structure, which wasn't calculated, may be lower.", "For the clean slab, the program warned in r²SCAN+rVV10 that it couldn't rule out a lower magnetic state.", "For the rearranged structure, the program warned in r²SCAN+rVV10 that it couldn't confirm the electronic state as the lowest."]}, "run_times": ["r²SCAN+rVV10 relaxation of a bulk metal in the DFT code (1 atoms): 10 s on 8 vCPUs (AMD EPYC).", "r²SCAN+rVV10 relaxation of a clean slab (68 atoms): 1,327 s on 16 vCPUs (AMD EPYC).", "search for sites and paths on the learned potential PET-MAD-S v1.6.0 (69 atoms): 860 s on 8 vCPUs (AMD EPYC).", "r²SCAN+rVV10 single points that steer the search in the DFT code (69 atoms): 402 s on 16 vCPUs (AMD EPYC).", "search for sites and paths on the learned potential PET-MAD-S v1.6.0, corrected to the DFT points so far, 6 runs (69 atoms): 368 to 918 s each on 8 vCPUs (AMD EPYC, Intel Xeon).", "r²SCAN+rVV10 points that settle a minimum, and its search for lower states, in the DFT code, 4 runs (69 atoms): 1,661 to 4,136 s each on 16 vCPUs (AMD EPYC, Intel Xeon).", "r²SCAN+rVV10 single point of a clean slab, with the search for lower states, in the DFT code (68 atoms): 1,991 s on 16 vCPUs (Intel Xeon).", "r²SCAN+rVV10 states of a free atom in the DFT code (1 atoms): 60 s on 8 vCPUs (AMD EPYC).", "PBEsol relaxation of a bulk metal in the DFT code (1 atoms): 7 s on 8 vCPUs (AMD EPYC).", "PBEsol relaxation of a clean slab, 2 runs (68 atoms): 26 to 659 s each on 16 vCPUs (AMD EPYC, Intel Xeon).", "PBEsol single point of a clean slab, with the search for lower states, in the DFT code (68 atoms): 463 s on 16 vCPUs (AMD EPYC).", "PBEsol states of a free atom in the DFT code (1 atoms): 14 s on 8 vCPUs (AMD EPYC).", "PBEsol points that settle a minimum, and its search for lower states, in the DFT code (69 atoms): 1,338 s on 16 vCPUs (Intel Xeon).", "RPBE relaxation of a bulk metal in the DFT code (1 atoms): 8 s on 8 vCPUs (AMD EPYC).", "RPBE relaxation of a clean slab, 2 runs (68 atoms): 81 to 1,298 s each on 16 vCPUs (AMD EPYC, Intel Xeon).", "RPBE single point of a clean slab, with the search for lower states, in the DFT code (68 atoms): 526 s on 16 vCPUs (AMD EPYC).", "RPBE states of a free atom in the DFT code (1 atoms): 18 s on 8 vCPUs (AMD EPYC).", "RPBE points that settle a minimum, and its search for lower states, in the DFT code, 3 runs (69 atoms): 607 to 3,304 s each on 16 vCPUs (AMD EPYC, Intel Xeon).", "RPBE single points that steer the search in the DFT code (69 atoms): 295 s on 16 vCPUs (Intel Xeon)."]}